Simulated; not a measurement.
{"material": "amorphous SiO₂/largely crystalline HfO₂ with an oxide layer of 75% Pa and 25% V", "family": "dipole layers between amorphous silica and largely crystalline hafnia", "design": {"dopant": "V", "codopant": "Pa", "share": 75}, "added_cations_1e14_per_cm2": {"Pa": 5.44, "V": 1.81}, "method": "Learned potentials made this structure. NEP89 quenched the two films, and PET-MAD relaxed them, and then, with every mass set to 25 u, melted the middle of the stack at 5000 K, held it at 3200 K for 4.5 ps, cooled it to 1400 K in 9 ps and then to 100 K, and relaxed it. r²SCAN at 500 eV (PAW, Γ point, dipole correction) then relaxed it for up to 12 steps, towards 0.12 eV/Å. Atoms tagged 0 stayed where the potentials put them, and those tagged 2 moved as one body. The undoped stacks' and crystalline oxides' values were calculated beforehand in the DFT code, with the same PAW files. A threshold shift is the vacuum step of a blank, which is the same stack with a layer of HfO₂, less this stack's.", "check_against_measurements": "This method missed its check: for six elements, differences between mean shifts were 0.32 V off, where 0.25 was allowed and predicting no change gives 0.44. That supports a large change's direction, and not its size. The other quantities are unchecked. No measured shift was compared for Pa. No measured shift was compared for V.", "limits": "There is no silicon channel, gate metal or fixed charge, and the layer was put at the interface by hand. The potentials have no explicit long-range electrostatics. PET-MAD's energies favour large dipoles more than r²SCAN's do, so it probably exaggerates differences between layers. The slab's free faces can set its gap. The melt's height is fixed by an assumed volume for each oxide, which the added thickness mostly repeats.", "note": "This is one small glass. Its step scatters from glass to glass by 0.6 to 1.2 V, depending on the layer, so only the mean of many is a prediction. A state's shares are as the DFT code divides it among the atoms, and another division would give other shares.", "zero_of_the_shifts": "The blank only adds HfO₂ to HfO₂, which should shift nothing, yet its vacuum step lies 0.26 ± 0.05 V from that of the stack with no layer, for an unknown cause. So the zero of these shifts is unsure by about that much, and those from the blank were mostly more negative than the measured ones.", "threshold_shift_of_all_cells_V": {"mean": -0.267, "standard_error": 0.06, "cells": 127, "mean_from_the_stack_with_no_layer": -0.001}, "r2SCAN": {"vacuum_step_hafnia_less_silica_eV": -1.032, "slab_gap_eV": 1.936, "highest_filled_state_shares": {"O": 0.95, "Si": 0.0, "Hf": 0.05, "V": 0.0, "Pa": 0.0}, "lowest_empty_state_shares": {"O": 0.27, "Si": 0.01, "Hf": 0.01, "V": 0.68, "Pa": 0.03}, "threshold_shift_V": -0.382, "largest_force_left_eV_per_angstrom": 0.118, "dopants": {"Pa": {"effective_coordination_number": 5.97, "oxygen_bond_angstrom": 2.199, "share_of_its_oxygens_on_Si": 0.27, "share_of_its_oxygens_on_Hf": 0.57}, "V": {"effective_coordination_number": 4.02, "oxygen_bond_angstrom": 1.717, "share_of_its_oxygens_on_Si": 0.5, "share_of_its_oxygens_on_Hf": 0.12}}, "Si_O_Si_bridges": 41, "oxygens_on_one_Si": 14, "O_O_bonds": 0}, "structure_from_the_learned_potentials": {"cell_angstrom": [10.5, 10.5, 30.0], "elements": "O O O O O Si Si O Si Si Si O Si Si O O O Si O Si Si O O Si Si Si O O O O O Si O O O O O O O O Si O O O Si O O O O O O O O Si O O O Si Si O Si Si Si O Si O Si O O O O O Hf O O O Hf O Hf O O O O O O O Hf O O O Hf Hf O O O O Hf O O O O O O Hf Hf O Hf O Hf O O Hf O O Hf Hf O O Hf O Hf O Hf O Hf O Hf O O Hf O Hf O O Hf O O O O O O O Hf Hf V O O O O Pa O O V O O Pa O O Pa O O O O Pa O O O O Pa O O Pa", "tags": "1010110000001111001011010011000100110011101000010101110010110100101101102112222212121122122122212121111111122221112221122112111222121212212112111111111111111111111111111111", "positions_angstrom": [[3.857, 7.846, 14.618], [6.463, 9.793, 5.496], [4.677, 1.898, 11.741], [7.145, 3.904, 5.877], [1.618, 3.926, 13.42], [9.297, 0.815, 9.243], [5.062, 9.721, 6.334], [4.737, 3.018, 6.42], [2.286, 0.317, 6.414], [1.471, 7.931, 7.683], [6.609, 5.971, 8.769], [3.157, 4.156, 8.15], [3.181, 6.481, 11.398], [8.51, 6.125, 10.866], [1.11, 8.141, 9.297], [8.199, 5.062, 15.26], [5.326, 6.929, 8.395], [5.747, 4.28, 6.612], [6.781, 8.423, 18.651], [3.699, 2.698, 7.61], [0.031, 8.619, 10.441], [3.769, 10.486, 10.39], [3.79, 0.089, 5.778], [5.147, 1.653, 13.315], [8.681, 3.822, 6.445], [6.807, 9.943, 8.764], [9.812, 9.997, 9.983], [3.597, 7.853, 10.588], [4.597, 8.189, 6.224], [6.177, 4.528, 8.163], [0.676, 4.201, 8.789], [3.888, 1.643, 10.327], [8.748, 3.639, 8.065], [8.982, 10.395, 5.557], [9.379, 7.437, 10.545], [6.976, 6.078, 10.313], [1.889, 9.407, 7.126], [8.011, 6.479, 8.049], [9.732, 2.2, 9.981], [7.657, 0.738, 9.243], [2.206, 4.078, 9.466], [4.516, 2.015, 8.829], [9.802, 6.532, 16.867], [9.978, 0.842, 7.773], [9.97, 1.032, 6.157], [5.452, 10.163, 7.873], [8.366, 7.775, 5.734], [2.539, 2.651, 10.265], [2.732, 6.909, 7.431], [10.337, 5.728, 13.85], [0.962, 0.732, 5.55], [6.429, 7.059, 14.132], [7.055, 9.83, 15.773], [7.474, 0.541, 14.769], [9.45, 2.54, 5.798], [2.49, 1.681, 7.287], [1.985, 6.469, 12.524], [7.912, 9.303, 6.075], [4.628, 9.14, 10.801], [6.104, 9.177, 10.036], [9.066, 6.73, 6.789], [1.468, 5.523, 13.726], [4.341, 6.862, 7.085], [4.889, 5.607, 6.18], [1.172, 2.768, 14.502], [9.337, 5.275, 6.107], [9.73, 3.689, 9.337], [9.784, 9.402, 16.849], [0.046, 7.358, 7.119], [2.683, 5.335, 10.37], [9.255, 4.76, 10.444], [7.828, 9.237, 7.709], [9.595, 9.65, 22.964], [1.41, 7.898, 18.418], [4.035, 9.43, 16.906], [0.208, 0.9, 22.684], [6.926, 7.9, 24.055], [5.775, 2.65, 24.494], [4.335, 2.648, 22.974], [2.967, 9.642, 24.436], [2.32, 2.79, 15.739], [0.523, 6.15, 24.5], [3.517, 6.432, 17.309], [5.775, 6.153, 24.494], [2.059, 5.719, 15.222], [6.543, 0.928, 18.874], [6.927, 4.401, 24.06], [2.966, 6.145, 24.448], [3.998, 9.709, 20.874], [0.208, 4.398, 22.687], [9.592, 2.65, 22.967], [2.696, 7.874, 20.346], [2.93, 0.898, 22.489], [5.455, 4.398, 22.678], [2.966, 2.641, 24.453], [9.41, 6.138, 20.785], [9.594, 6.15, 22.963], [1.649, 0.492, 18.327], [0.523, 2.648, 24.504], [6.833, 2.866, 20.405], [4.166, 2.724, 20.813], [4.065, 1.012, 14.359], [6.759, 9.716, 20.794], [2.88, 4.546, 16.752], [9.763, 4.562, 16.68], [6.925, 6.152, 20.121], [0.048, 9.842, 18.841], [5.456, 7.896, 22.669], [4.338, 6.146, 22.974], [2.933, 7.886, 22.488], [8.214, 2.654, 24.432], [7.949, 8.065, 20.42], [9.305, 0.831, 18.839], [9.169, 4.579, 18.597], [1.675, 7.896, 24.073], [1.673, 4.395, 24.08], [8.183, 4.4, 22.475], [1.585, 6.052, 20.257], [0.033, 6.307, 18.964], [8.183, 0.904, 22.475], [6.924, 0.901, 24.057], [9.282, 2.698, 20.894], [2.508, 0.869, 20.254], [8.214, 9.651, 24.425], [2.703, 4.272, 20.43], [7.512, 1.973, 15.592], [8.064, 1.014, 20.328], [2.93, 4.388, 22.496], [0.524, 9.648, 24.501], [4.34, 9.646, 22.966], [1.609, 2.653, 20.326], [1.675, 0.896, 24.075], [3.711, 4.126, 18.628], [0.211, 7.901, 22.679], [5.333, 2.596, 19.068], [5.775, 9.65, 24.487], [8.215, 6.154, 24.427], [4.041, 0.92, 18.903], [8.185, 7.898, 22.472], [9.313, 9.67, 20.812], [8.898, 7.837, 14.484], [5.453, 0.9, 22.672], [5.371, 9.804, 19.339], [8.192, 4.337, 20.368], [8.718, 6.24, 14.038], [4.096, 6.055, 20.754], [1.066, 4.831, 17.682], [1.79, 10.119, 15.696], [0.57, 8.954, 11.93], [3.359, 0.843, 16.445], [10.384, 3.229, 15.356], [8.166, 6.007, 12.441], [5.033, 7.518, 13.442], [1.045, 1.356, 13.758], [1.014, 8.014, 14.683], [0.323, 9.808, 13.958], [4.641, 4.806, 15.778], [4.256, 8.035, 19.088], [8.13, 8.209, 16.751], [6.331, 4.199, 18.118], [8.947, 0.182, 14.164], [4.924, 2.291, 16.907], [6.659, 6.62, 16.906], [6.279, 3.686, 15.767], [6.489, 0.726, 13.475], [9.319, 7.969, 18.933], [4.502, 6.216, 12.338], [5.072, 8.95, 12.367], [2.422, 7.995, 16.308], [5.588, 3.123, 13.855], [1.474, 9.568, 20.451], [5.421, 6.23, 18.596]]}, "structure_after_r2SCAN": {"cell_angstrom": [10.5, 10.5, 30.0], "elements": "O O O O O Si Si O Si Si Si O Si Si O O O Si O Si Si O O Si Si Si O O O O O Si O O O O O O O O Si O O O Si O O O O O O O O Si O O O Si Si O Si Si Si O Si O Si O O O O O Hf O O O Hf O Hf O O O O O O O Hf O O O Hf Hf O O O O Hf O O O O O O Hf Hf O Hf O Hf O O Hf O O Hf Hf O O Hf O Hf O Hf O Hf O Hf O O Hf O Hf O O Hf O O O O O O O Hf Hf V O O O O Pa O O V O O Pa O O Pa O O O O Pa O O O O Pa O O Pa", "tags": "1010110000001111001011010011000100110011101000010101110010110100101101102112222212121122122122212121111111122221112221122112111222121212212112111111111111111111111111111111", "positions_angstrom": [[4.129, 8.034, 14.565], [6.463, 9.793, 5.496], [4.712, 2.202, 11.618], [7.145, 3.904, 5.877], [1.56, 4.26, 13.189], [9.26, 0.818, 9.222], [5.062, 9.721, 6.334], [4.737, 3.018, 6.42], [2.286, 0.317, 6.414], [1.471, 7.931, 7.683], [6.609, 5.971, 8.769], [3.157, 4.156, 8.15], [3.233, 6.598, 11.274], [8.54, 6.108, 10.843], [1.109, 8.167, 9.3], [8.374, 5.561, 15.237], [5.326, 6.929, 8.395], [5.747, 4.28, 6.612], [6.853, 8.968, 18.327], [3.699, 2.698, 7.61], [0.016, 8.659, 10.437], [3.819, 10.596, 10.476], [3.79, 0.089, 5.778], [5.207, 2.075, 13.168], [8.681, 3.822, 6.445], [6.807, 9.943, 8.764], [9.695, 9.94, 9.887], [3.653, 7.959, 10.466], [4.597, 8.189, 6.224], [6.177, 4.528, 8.163], [0.676, 4.201, 8.789], [3.881, 1.742, 10.315], [8.748, 3.639, 8.065], [8.982, 10.395, 5.557], [9.427, 7.422, 10.593], [6.998, 6.102, 10.307], [1.889, 9.407, 7.126], [8.011, 6.479, 8.049], [9.737, 2.179, 9.977], [7.622, 0.782, 9.192], [2.201, 4.12, 9.454], [4.516, 2.015, 8.829], [10.154, 7.118, 16.597], [9.978, 0.842, 7.773], [9.97, 1.032, 6.157], [5.452, 10.163, 7.873], [8.366, 7.775, 5.734], [2.506, 2.691, 10.242], [2.732, 6.909, 7.431], [10.395, 6.162, 13.762], [0.962, 0.732, 5.55], [6.683, 7.214, 13.895], [7.138, 10.212, 15.531], [7.503, 0.95, 14.54], [9.45, 2.54, 5.798], [2.49, 1.681, 7.287], [2.03, 6.75, 12.352], [7.912, 9.303, 6.075], [4.661, 9.224, 10.763], [6.139, 9.196, 10.038], [9.066, 6.73, 6.789], [1.482, 5.849, 13.565], [4.341, 6.862, 7.085], [4.889, 5.607, 6.18], [1.112, 3.136, 14.303], [9.337, 5.275, 6.107], [9.738, 3.667, 9.329], [9.906, 9.946, 16.371], [0.046, 7.358, 7.119], [2.723, 5.398, 10.316], [9.261, 4.745, 10.413], [7.828, 9.237, 7.709], [9.718, 10.321, 22.575], [1.544, 8.548, 18.148], [4.16, 10.055, 16.617], [0.33, 1.571, 22.296], [7.049, 8.57, 23.666], [5.898, 3.321, 24.105], [4.458, 3.319, 22.586], [3.09, 10.312, 24.048], [2.264, 3.268, 15.533], [0.646, 6.821, 24.111], [3.657, 6.901, 17.033], [5.898, 6.824, 24.105], [2.091, 5.998, 15.059], [6.62, 1.57, 18.471], [7.05, 5.072, 23.671], [3.088, 6.816, 24.059], [4.131, 10.372, 20.474], [0.331, 5.069, 22.299], [9.715, 3.321, 22.578], [2.805, 8.585, 19.995], [3.052, 1.569, 22.1], [5.578, 5.069, 22.289], [3.089, 3.311, 24.064], [9.526, 6.796, 20.41], [9.716, 6.821, 22.574], [1.716, 1.203, 17.94], [0.646, 3.318, 24.115], [6.935, 3.479, 20.079], [4.239, 3.32, 20.455], [4.108, 1.525, 14.23], [6.874, 10.374, 20.376], [3.226, 4.917, 16.46], [10.23, 5.141, 16.431], [7.048, 6.771, 19.827], [0.157, 10.476, 18.466], [5.579, 8.567, 22.28], [4.461, 6.817, 22.585], [3.056, 8.557, 22.1], [8.337, 3.325, 24.043], [8.06, 8.714, 20.055], [9.374, 1.415, 18.413], [9.378, 5.225, 18.248], [1.798, 8.566, 23.685], [1.796, 5.066, 23.691], [8.306, 5.071, 22.086], [1.714, 6.755, 20.014], [0.188, 6.941, 18.685], [8.306, 1.575, 22.086], [7.046, 1.572, 23.669], [9.396, 3.335, 20.483], [2.643, 1.575, 19.938], [8.337, 10.322, 24.036], [2.776, 4.965, 20.055], [7.426, 2.355, 15.397], [8.163, 1.651, 19.937], [3.053, 5.059, 22.107], [0.647, 10.319, 24.112], [4.463, 10.317, 22.577], [1.72, 3.329, 19.947], [1.798, 1.567, 23.687], [4.005, 4.863, 18.426], [0.334, 8.572, 22.291], [5.433, 3.231, 18.756], [5.898, 10.321, 24.099], [8.338, 6.825, 24.038], [4.125, 1.559, 18.512], [8.308, 8.569, 22.084], [9.439, 10.313, 20.409], [8.987, 8.274, 14.23], [5.576, 1.571, 22.284], [5.472, 10.419, 18.91], [8.301, 4.956, 19.968], [8.732, 6.609, 13.902], [4.25, 6.741, 20.377], [1.41, 5.32, 17.582], [1.886, 10.42, 15.538], [0.505, 9.172, 11.892], [3.291, 1.383, 16.244], [10.311, 3.631, 15.112], [8.242, 5.91, 12.42], [5.176, 7.584, 13.337], [1.076, 1.655, 13.705], [1.251, 8.374, 14.43], [0.266, 10.097, 13.914], [4.852, 5.433, 15.369], [4.317, 8.663, 18.698], [8.276, 8.665, 16.47], [6.54, 4.743, 17.791], [8.967, 0.641, 13.895], [4.68, 3.2, 16.605], [6.809, 7.165, 16.667], [6.423, 4.205, 15.508], [6.492, 1.078, 13.27], [9.424, 8.607, 18.544], [4.543, 6.331, 12.244], [5.118, 9.014, 12.321], [2.608, 8.441, 16.095], [5.714, 3.55, 13.639], [1.588, 10.289, 20.076], [5.517, 6.844, 18.358]]}, "run_times": ["melt and quench of 2 cells with the learned potential PET-MAD, 64 runs (172 atoms): 1,989 to 6,439 s each on 4 vCPUs (AMD EPYC, Intel Xeon).", "r²SCAN relaxation, 128 runs (172 atoms): 423 to 2,079 s each on 16 vCPUs (AMD EPYC, Intel Xeon).", "HSE06 single point, 4 runs (172 atoms): 623 to 1,666 s each on 16 vCPUs (AMD EPYC, Intel Xeon)."]}